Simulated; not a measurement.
{"formula": "TiRhIrIn", "space_group": "I-4m2", "property": "relaxed structure and formation energy", "method": {"name": "r²SCAN", "program": "dft", "known_error": "On alloys and other crystals with few anions or none in our tests, it missed measured formation enthalpies by 0.05 eV per atom and volumes by 1.5% on average. Its competing phases and elements may have used any of our builds. Put on one zero, their energies agreed within 0.13 meV per atom in nine of ten, but about one magnetic run in fifty ended in another state."}, "notes": ["A learned potential took the relaxation's first steps, and DFT finished it. No distortion of lower symmetry was looked for, except any that an order of spins or orbitals brings, so the crystal may be unstable against one.", "The values with spin–orbit coupling rest on a further run, with no atom moved. All the others leave it out.", "The hull is built from a list of measured and predicted phases of these elements, in the same method. Most of those were relaxed by a learned potential and then loosely by DFT, which in a few left the potential's cell as it was.", "In our tests the cohesive energies of 22 transition metals missed by 0.4 eV per atom on average, and a compound carries its elements' errors in proportion.", "The states at the Fermi level are averaged over about 0.1 eV.", "The formation energy is relative to ω-Ti (lower in r²SCAN than its usual form), fcc Rh, fcc Ir and tetragonal In.", "Our list of phases has no other structure of this formula, so none was compared."], "structure": {"cell": {"a": 4.219, "c": 7.002}, "sites": [["Ti", "2a", 0, 0, 0], ["Rh", "2c", 0, 0.5, 0.25], ["Ir", "2d", 0, 0.5, 0.75], ["In", "2b", 0, 0, 0.5]], "relaxed_in": "r²SCAN", "before_relaxation": {"source": "a calculated one from the Alexandria database", "space_group": "I-4m2", "cell": {"a": 4.241, "c": 7.086}, "sites": [["Ti", "2a", 0, 0, 0], ["Rh", "2c", 0, 0.5, 0.25], ["Ir", "2d", 0, 0.5, 0.75], ["In", "2b", 0, 0, 0.5]]}}, "values": {"formation_energy_eV_per_atom": -0.73, "energy_above_hull_meV_per_atom": 20, "cohesive_energy_eV_per_atom": 5.64, "band_gap_eV": 0.0, "states_at_fermi_level_per_eV_per_atom": 0.28, "unenhanced_sommerfeld_coefficient_mJ_per_K2_per_mol_of_atoms": 0.65, "density_g_per_cm3": 12.2, "volume_Å3_per_atom": 15.58, "magnetic_order": "none", "formation_energy_with_spin_orbit_eV_per_atom": -0.721, "band_gap_with_spin_orbit_eV": 0.0, "states_at_fermi_level_with_spin_orbit_per_eV_per_atom": 0.28, "dimensions_of_bonding": 3, "is_polar": false, "nearest_neighbours_Å": {"Rh–In": 2.74, "Ti–Ir": 2.74, "Ti–Rh": 2.74}, "neighbours": {"Ti": "4 Rh at 2.74 Å, 4 Ir at 2.74 Å and 4 In at 2.98 Å [cuboctahedron]", "Rh": "4 Ti at 2.74 Å, 4 In at 2.74 Å and 4 Ir at 2.98 Å [cuboctahedron]", "Ir": "4 Ti at 2.74 Å, 4 In at 2.74 Å and 4 Rh at 2.98 Å [cuboctahedron]", "In": "4 Rh at 2.74 Å, 4 Ir at 2.74 Å and 4 Ti at 2.98 Å [cuboctahedron]"}, "lowest_mixture_of_other_formulas": [{"formula": "Ti3Ir4", "space_group": "P-1", "share_of_atoms": 0.438, "formation_energy_eV_per_atom": -0.93, "structure_is_by_analogy": true}, {"formula": "Rh2TiIn", "space_group": "I4/mmm", "share_of_atoms": 0.25, "formation_energy_eV_per_atom": -0.773, "structure_is_from": "OQMD"}, {"formula": "Rh5In6", "space_group": "P-3m1", "share_of_atoms": 0.229, "formation_energy_eV_per_atom": -0.512, "structure_is_from": "our own calculations"}, {"formula": "RhIn3", "space_group": "P4_2/mnm", "share_of_atoms": 0.083, "formation_energy_eV_per_atom": -0.392, "structure_is_from": "the Materials Project"}], "energy_above_that_mixture_meV_per_atom": 20}, "notes_on_the_results": {"notes": ["No lower state came from starting with parallel or opposed spins."]}, "run_times": {"relaxation_and_ground_state": ["The learned potential PET-MAD, first guess at the structure, which DFT may not use (4 atoms): 9 s on 4 vCPUs (AMD EPYC).", "r²SCAN single point, 8 runs: from 7 s (4 atoms, 144 k-points, spin-polarised) to 37 s (8 atoms, 300 k-points, spin-polarised, light settings) on 4 vCPUs (AMD EPYC), summing to 2.2 min.", "r²SCAN relaxation (4 atoms, 600 k-points, 5 steps): 14 s on 4 vCPUs (AMD EPYC).", "r²SCAN relaxation (4 atoms, 3,456 k-points, 4 steps): 13 s on 16 vCPUs (AMD EPYC).", "r²SCAN single point with band energies (4 atoms, 800 k-points, bands at 301 k-points): 18 s on 4 vCPUs (AMD EPYC).", "r²SCAN single point with density of states (4 atoms, 14×14×14 k-mesh): 26 s on 4 vCPUs (AMD EPYC).", "r²SCAN+SOC single point with density of states (4 atoms, 14×14×14 k-mesh): 19 s on 16 vCPUs (AMD EPYC).", "Together these used 22 vCPU-minutes."]}}